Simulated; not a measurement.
{"formula": "ScPd3Si2", "space_group": "C2/m", "property": "relaxed structure and formation energy", "method": {"name": "r²SCAN", "program": "dft", "known_error": "On alloys and other crystals with few anions or none in our tests, it missed measured formation enthalpies by 0.05 eV per atom and volumes by 1.5% on average. Its competing phases and elements may have used any of our builds. Put on one zero, their energies agreed within 0.13 meV per atom in nine of ten, but about one magnetic run in fifty ended in another state."}, "notes": ["A learned potential took the relaxation's first steps, and DFT finished it. No distortion of lower symmetry was looked for, except any that an order of spins or orbitals brings, so the crystal may be unstable against one.", "The hull is built from a list of measured and predicted phases of these elements, in the same method. Most of those were relaxed by a learned potential and then loosely by DFT, which in a few left the potential's cell as it was.", "In our tests the cohesive energies of 22 transition metals missed by 0.4 eV per atom on average, and a compound carries its elements' errors in proportion.", "The states at the Fermi level are averaged over about 0.1 eV.", "A label such as Sc1 counts that element's sites, in the structure's order.", "The formation energy is relative to hcp Sc (ferromagnetic in r²SCAN, unlike the real metal; the moments lower that metal by about 40 meV per Sc atom), fcc Pd (ferromagnetic in r²SCAN, unlike the real metal; the moments lower that metal by about 10 meV per Pd atom) and diamond Si.", "Our list of phases has no other structure of this formula, so none was compared."], "values": {"formation_energy_eV_per_atom": -0.817, "energy_above_hull_meV_per_atom": 48, "cohesive_energy_eV_per_atom": 5.09, "band_gap_eV": 0.0, "states_at_fermi_level_per_eV_per_atom": 0.51, "unenhanced_sommerfeld_coefficient_mJ_per_K2_per_mol_of_atoms": 1.21, "density_g_per_cm3": 7.35, "volume_Å3_per_atom": 15.83, "magnetic_order": "none", "dimensions_of_bonding": 3, "is_polar": false, "nearest_neighbours_Å": {"Pd–Si": 2.33, "Sc–Pd": 2.89, "Sc–Si": 2.94}, "neighbours": {"Sc1": "6 Pd (4 at 2.89 and 2 at 2.98 Å) and 6 Si (2 at 3.04 and 4 at 3.08 Å)", "Sc2": "6 Si (4 at 2.94 and 2 at 3.16 Å) and 9 Pd at 3.00 to 3.42 Å", "Pd1": "4 Si (2 at 2.39 and 2 at 2.60 Å), 4 Pd at 2.76 Å and 4 Sc at 3.18 Å", "Pd2": "4 Si (2 at 2.37 and 2 at 2.56 Å), 5 Pd (2 at 2.76, 1 at 2.81 and 2 at 2.83 Å) and 3 Sc (1 at 2.98, 1 at 3.00 and 1 at 3.41 Å)", "Pd3": "4 Si (1 at 2.33, 1 at 2.39 and 2 at 2.54 Å), 5 Pd (1 at 2.81, 2 at 2.82 and 2 at 2.87 Å) and 3 Sc (2 at 3.11 and 1 at 3.42 Å)", "Pd4": "4 Si (1 at 2.34, 1 at 2.39 and 2 at 2.50 Å), 3 Pd (1 at 2.74 and 2 at 2.86 Å) and 2 Sc at 3.16 Å", "Pd5": "4 Si (1 at 2.44, 2 at 2.51 and 1 at 2.64 Å), 5 Pd (1 at 2.74, 2 at 2.83 and 2 at 2.87 Å) and 2 Sc at 2.89 Å", "Si1": "6 Pd (2 at 2.39, 2 at 2.50 and 2 at 2.51 Å) and 3 Sc (1 at 3.04 and 2 at 3.16 Å)", "Si2": "7 Pd at 2.33 to 2.56 Å and 2 Sc at 2.94 Å", "Si3": "5 Pd at 2.34 to 2.64 Å, 4 Sc (2 at 2.94 and 2 at 3.08 Å) and 1 Si at 3.06 Å"}, "shortest_distances_of_other_pairs_Å": {"Sc–Sc": 3.87}, "lowest_mixture_of_other_formulas": [{"formula": "Sc5Pd9Si7", "space_group": "P-6", "share_of_atoms": 0.7, "formation_energy_eV_per_atom": -0.944, "structure_is_by_analogy": true}, {"formula": "Pd2Si", "space_group": "P-62m", "share_of_atoms": 0.3, "formation_energy_eV_per_atom": -0.683, "structure_is_from": "the Materials Project"}], "energy_above_that_mixture_meV_per_atom": 48}, "structure": {"cell": {"a": 16.142, "b": 3.867, "c": 9.635, "beta": 108.63}, "sites": [["Sc", "2a", 0, 0, 0], ["Sc", "4i", 0.1507, 0, 0.6889], ["Pd", "2d", 0, 0.5, 0.5], ["Pd", "4i", 0.0373, 0, 0.324], ["Pd", "4i", 0.2201, 0, 0.389], ["Pd", "4i", 0.3188, 0, 0.0393], ["Pd", "4i", 0.3847, 0, 0.8102], ["Si", "4i", 0.1978, 0, 0.1316], ["Si", "4i", 0.3632, 0, 0.5476], ["Si", "4i", 0.4574, 0, 0.2165]], "relaxed_in": "r²SCAN", "before_relaxation": {"source": "a calculated one from the Alexandria database", "space_group": "C2/m", "cell": {"a": 16.28, "b": 3.88, "c": 9.711, "beta": 108.58}, "sites": [["Sc", "2a", 0, 0, 0], ["Sc", "4i", 0.1506, 0, 0.6876], ["Pd", "2d", 0, 0.5, 0.5], ["Pd", "4i", 0.0372, 0, 0.3245], ["Pd", "4i", 0.2202, 0, 0.3886], ["Pd", "4i", 0.3189, 0, 0.0393], ["Pd", "4i", 0.3855, 0, 0.8111], ["Si", "4i", 0.1975, 0, 0.1314], ["Si", "4i", 0.3631, 0, 0.5473], ["Si", "4i", 0.4569, 0, 0.2158]]}}, "notes_on_the_results": {"notes": ["No lower state came from starting with parallel or opposed spins."]}, "run_times": {"relaxation_and_ground_state": ["The learned potential PET-MAD, first guess at the structure, which DFT may not use (18 atoms): 9 s on 4 vCPUs (AMD EPYC).", "r²SCAN single point (18 atoms, 36 k-points, spin-polarised): 14 s on 4 vCPUs (AMD EPYC).", "r²SCAN single point, 12 runs: from 6 s (18 atoms, 120 k-points, light settings) to 46 s (18 atoms, 375 k-points) on 16 vCPUs, summing to 4.1 min.", "r²SCAN relaxation (18 atoms, 144 k-points, 6 steps): 15 s on 16 vCPUs (AMD EPYC).", "r²SCAN single point with band energies (18 atoms, 180 k-points, bands at 268 k-points): 44 s on 16 vCPUs (Intel Xeon).", "Together these used 82 vCPU-minutes."]}}